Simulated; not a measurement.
{"formula": "Sc3HfAl4", "space_group": "Pmma", "property": "magnetic ground state among collinear orders", "method": {"name": "r²SCAN", "program": "dft", "known_error": "On metals with no moment on V to Ni or in an f shell in our tests, it told rightly whether a magnet has a net moment or is an antiferromagnet in 4 of 7, gave moments to 7 of 18 that have no magnetic order, and made weak magnets' moments several times too large. Its competing phases and elements may have used any of our builds. Put on one zero, their energies agreed within 0.13 meV per atom in nine of ten, but about one magnetic run in fifty ended in another state."}, "notes": ["The moments are spins alone, and a site's is that within a sphere whose radius is about 0.4 of its atom's shortest bond.", "A label such as Sc1 counts that element's sites, in the structure's order.", "The values with spin–orbit coupling rest on a further run, with no atom moved and the spins started along c. All the others leave it out."], "caution": "Some of these results are doubtful; see the notes after them.", "values": {"magnetic_order": "antiferromagnetic", "kind_of_order_is_decided_in_this_method": false, "net_moment_μB_per_formula_unit": 0.0, "site_moments_μB": {"Sc1": [0.04, -0.04], "Sc2": [0.16, -0.16], "Hf": [0.28, -0.28]}, "with_spin_orbit": {"sizes_of_spin_moments_μB": {"Sc": {"from": 0.01, "to": 0.16}, "Hf": 0.28}}, "without_it_on_the_same_k_points": {"sizes_of_spin_moments_μB": {"Sc": {"from": 0.01, "to": 0.16}, "Hf": 0.28}}, "list_of_orders": [{"order": "the ground state's order (spins opposed in all of the Hf–Sc2 pairs at 4.35 Å, none of the Hf–Hf pairs at 4.86 Å and all at 5.10 Å)", "energy_meV_per_magnetic_atom": -5.8}, {"order": "spins opposed in none of the Hf–Hf pairs at 4.86 Å and all at 5.10 Å (no moment on Sc)", "energy_meV_per_magnetic_atom": -1.8}, {"order": "spins opposed in none of the Hf–Hf pairs at 4.86 Å, none at 5.10 Å and all of the Sc3–Sc3 pairs at 6.15 Å (0.1 μB on Sc)", "energy_meV_per_magnetic_atom": -1.1}, {"order": "parallel spins", "energy_meV_per_magnetic_atom": 0}]}, "structure": {"cell": {"a": 9.72, "b": 6.155, "c": 5.098}, "sites": [["Sc", "2a", 0, 0, 0], ["Sc", "2e", 0.25, 0, 0.3674], ["Sc", "2f", 0.25, 0.5, 0.3625], ["Hf", "2b", 0, 0.5, 0], ["Al", "4h", 0, 0.2542, 0.5], ["Al", "4k", 0.25, 0.2544, 0.8528]], "relaxed_in": "r²SCAN", "starting_structure": "a calculated one from the Alexandria database"}, "ground_state": {"method": "r²SCAN", "program": "dft", "energy_above_hull_meV_per_atom": 49}, "notes_on_the_results": {"notes": ["By their coarse meshes of k-points, the list's energies can be several meV off.", "The magnetic order is undecided, since the lowest states are too close to rank with confidence. One of them has a net moment of 0.7 μB per formula unit, and the values are for another. Spins are opposed in all of the Hf–Sc2 pairs at 4.35 Å and in none of the Hf–Hf pairs at 4.86 Å. The spins form alternating (001) layers, 1.4 to 1.9 Å apart. DFT often gives a metal weak moments that the real one lacks, so this one's may not be real.", "This is the lowest state found from 15 collinear starts. The list's distances and energies, per magnetic atom, are from rougher runs with fewer k-points, on the structure relaxed from parallel spins. With the full k-points, and relaxed only where that promised a gain, this state lies 3.9 meV per magnetic atom below parallel spins. Relaxing this order promised next to no gain, so its structure is the one to which the parallel start relaxed. The list leaves out further states, from +2.6 up. The atoms that count as magnetic here are 1/3 of the Sc and all of the Hf."]}}